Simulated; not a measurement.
{"formula": "Hf5RhSb2", "space_group": "I4/mcm", "property": "magnetic ground state among collinear orders", "method": {"name": "r²SCAN", "program": "dft", "known_error": "On metals with no moment on V to Ni or in an f shell in our tests, it told rightly whether a magnet has a net moment or is an antiferromagnet in 4 of 7, gave moments to 7 of 18 that have no magnetic order, and made weak magnets' moments several times too large. Its competing phases and elements may have used any of our builds. Put on one zero, their energies agreed within 0.13 meV per atom in nine of ten, but about one magnetic run in fifty ended in another state."}, "notes": ["The moments are spins alone, and a site's is that within a sphere whose radius is about 0.4 of its atom's shortest bond.", "A label such as Hf2 counts that element's sites, in the structure's order.", "The values with spin–orbit coupling rest on a further run, with no atom moved and the spins started along c. All the others leave it out.", "The polarisation is averaged over about 0.1 eV."], "caution": "Some of these results are doubtful; see the notes after them.", "values": {"magnetic_order": "ferromagnetic", "kind_of_order_is_decided_in_this_method": false, "net_moment_μB_per_formula_unit": 0.56, "magnetisation_T": 0.039, "site_moments_μB": {"Hf2": 0.06, "Rh": 0.08}, "spin_polarisation_at_fermi_level_percent": 9, "with_spin_orbit": {"net_spin_moment_μB_per_formula_unit": 0.17}, "without_it_on_the_same_k_points": {"net_spin_moment_μB_per_formula_unit": 0.5}, "list_of_orders": [{"order": "parallel spins", "energy_meV_per_magnetic_atom": -0.8}, {"order": "no moments", "energy_meV_per_magnetic_atom": 0}]}, "structure": {"cell": {"a": 10.934, "c": 5.564}, "sites": [["Hf", "4b", 0, 0.5, 0.25], ["Hf", "16k", 0.0733, 0.2091, 0], ["Rh", "4a", 0, 0, 0.25], ["Sb", "8h", 0.164, 0.664, 0]], "relaxed_in": "r²SCAN", "starting_structure": "a calculated one, made by putting other elements into a structure from the Materials Project or the Crystallography Open Database and relaxing it with the learned potential PET-OMat"}, "ground_state": {"method": "r²SCAN", "program": "dft", "energy_above_hull_meV_per_atom": 58}, "notes_on_the_results": {"notes": ["By their coarse meshes of k-points, the list's energies can be several meV off.", "The magnetic order is undecided, since the lowest states are too close to rank with confidence. One of them has no moments, and the values are for another. DFT often gives a metal weak moments that the real one lacks, so this one's may not be real.", "This is the lowest state found from seven collinear starts. The list's distances and energies, per magnetic atom, are from rougher runs with fewer k-points, on the structure relaxed from parallel spins. With the full k-points, and relaxed only where that promised a gain, the best other state lies 0.9 meV per magnetic atom higher. The atoms that count as magnetic here are 4/5 of the Hf and all of the Rh."]}}